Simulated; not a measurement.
{"formula": "C4H4BaO6", "space_group": "P2_12_12_1", "property": "Bader charges", "method": {"name": "r²SCAN+rVV10, with Bader's analysis of the density", "program": "our DFT code", "known_error": "In our tests on over 100 crystals, our DFT code's and VASP's mean charges of an element differed by 0.01 e in the median, and by about 0.3 e at most, in perchlorates, where our DFT code's match a calculation with all the electrons."}, "notes": ["Sites are numbered by element in the order of the structure's list, and are given only where an element's atoms differ by 0.05 e or more.", "A Bader charge is not an oxidation state: in a salt it's usually smaller, and in an alloy it also counts how the atoms share the space.", "Our own script averages the atoms' charges, and gives any maximum of the density on a bond between two like atoms of a non-metal or metalloid to those atoms.", "The remaining notes are on the crystal's structure and ground state.", "The gap in r²SCAN+rVV10 is typically 20 to 30% too narrow, by our tests."], "values": {"mean_charges_e": {"Ba": 1.7, "H": 0.36, "C": 1.13, "O": -1.27}, "charges_of_unlike_sites_e": {"H1": 0.64, "H2": 0.07, "H3": 0.65, "H4": 0.07, "C1": 0.53, "C2": 0.49, "C3": 1.75, "C4": 1.74, "O1": -1.23, "O2": -1.23, "O3": -1.3, "O4": -1.29, "O5": -1.3, "O6": -1.29}, "mean_basin_volumes_Å3": {"Ba": 23.5, "H": 3.5, "C": 5.3, "O": 15.3}}, "structure": {"cell": {"a": 8.219, "b": 8.281, "c": 8.922}, "sites": [["Ba", "4a", 0.091, 0.2205, 0.2663], ["H", "4a", 0.008, 0.853, 0.8381], ["H", "4a", 0.0314, 0.6092, 0.7207], ["H", "4a", 0.1162, 0.8634, 0.4757], ["H", "4a", 0.1171, 0.6167, 0.977], ["C", "4a", 0.038, 0.0355, 0.6998], ["C", "4a", 0.0666, 0.5009, 0.9391], ["C", "4a", 0.1822, 0.1357, 0.6409], ["C", "4a", 0.2175, 0.3974, 0.9117], ["O", "4a", 0.0315, 0.9421, 0.4423], ["O", "4a", 0.0948, 0.8939, 0.7701], ["O", "4a", 0.1443, 0.2652, 0.5732], ["O", "4a", 0.1766, 0.9167, 0.1561], ["O", "4a", 0.1804, 0.5468, 0.3206], ["O", "4a", 0.2317, 0.2687, 0.9862]], "relaxed_in": "r²SCAN+rVV10", "starting_structure": "a measured one from the Crystallography Open Database"}, "ground_state": {"method": "r²SCAN+rVV10", "program": "our DFT code", "energy_above_hull_meV_per_atom": 127, "magnetic_order": "none"}, "run_times": {"this_property": ["Our DFT code, r²SCAN+rVV10 single point with Bader charges (60 atoms, 72 k-points): 48 s on 16 vCPUs (AMD EPYC)."]}}